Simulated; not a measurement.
{"property": "adsorption energy", "adsorbate": "Cl", "adsorbate_name": "chlorine atom", "adsorbate_formula": "Cl", "surface": "bare W(110)", "series": ["Adsorption of single atoms on bare W(110), changing the element", "Adsorption of Cl on the close-packed faces of bare metals, changing the metal", "Adsorption of Cl on the metals, nitrides and oxides that meet in selective deposition, changing the surface"], "definition": "The energy of the slab with one adsorbate, less those of the relaxed clean slab and the free adsorbate, so that a negative one means binding. It has no zero-point, thermal or spin–orbit term.", "method": "Plane-wave PAW DFT, with a dipole correction and Gaussian smearing of 0.2 eV, extrapolated to none. r²SCAN+rVV10 relaxed the slabs at a cutoff of 570 eV with a Γ-centred 3×3 mesh. rev-vdW-DF2, vdW-DF2 and RPBE each relaxed the lowest structure and its references again, with no search of its own (so a looser form may be lower in it) and with the slab scaled to its own lattice, at 510 eV (570 for vdW-DF2). The free adsorbate is in a box, at Γ with 0.01 eV of smearing. The DFT code's cutoffs are the middle of a smooth edge, and its single points have its search for lower electronic states. The slab's runs have no spin, and that with the adsorbate was tested for a magnetic state.", "slab": "The slab was cut from the bulk crystal, with 4 atomic layers. The lowest 2 are held at the bulk's places. Its cell has 64 W, and one adsorbate on one side, which is 0.88 per nm².", "search": "DFT took a few steps in 4 trials, and went on to relax 3. The search didn't look for reactions with the surface or for sites beneath it, which may lie lower. Starts were put in contact, so a barrier may lie between the gas and a structure here.", "known_errors": "Against 21 measured energies of atoms, CH₃, CO and NO on late transition metals, most at a higher coverage than ours, r²SCAN+rVV10 failed our check. It missed them by 0.55 eV on average (23% of their mean), always binding too strongly, and changes between like cases by 0.14 eV (38%). The other methods' errors in the energies were 20% in rev-vdW-DF2, 8% in vdW-DF2 and 8% in RPBE. For CO and NO alone r²SCAN+rVV10's error was 51%, and it put CO on another site on 4 of 5 metals where it is measured on top. None of those adsorbates had Cl. Against the RPA on its own structures, on Cu, Ru, Mo and TiN, r²SCAN+rVV10 bound molecules more strongly by 0.42 eV on average (44%, in 38 cases), and atoms and radicals by 0.45 eV (12%, in 17). rev-vdW-DF2 did so by 21% and 13%. In 70 random cases, two searches that were at least as thorough as this one differed by over 0.05 eV in five (by up to 1.2 eV, or about 50%), and in a sixth only one of them found a minimum with the molecule whole. So a lower structure is missed in a few per cent or more. In 25 cases, 1.3 to 2 times the area moved the energy by 0.02 eV on average (1%), and 0.19 at most. On ten metallic faces two more held layers moved CO's and O's energies by 0.06 eV on average (2%), and by 0.13 at most.", "adsorption_energy_eV": {"r²SCAN+rVV10": -4.43, "rev-vdW-DF2": -4.26, "vdW-DF2": -3.65, "RPBE": -3.72}, "the_same_from_half_of_Cl2_eV": {"r²SCAN+rVV10": -3.12, "rev-vdW-DF2": -2.85, "vdW-DF2": -2.52, "RPBE": -2.43}, "in_r²SCAN+rVV10": {"geometry": {"about": "A bond here is a distance within 0.4 Å of the sum of two covalent radii, or 0.3 Å with H.", "binding": "It is bonded to 3 W of the surface, in a hollow with no atom of the next layer beneath it.", "bonds_to_the_surface": {"adsorbate Cl to surface W": {"ang": [2.48, 2.58, 2.58], "bond_index_ICOBI": [0.36, 0.29, 0.29]}}, "height_of_its_lowest_Cl_over_the_outermost_W_ang": 1.91, "largest_move_in_the_slab_but_for_H_ang": {"W": 0.07}, "shortest_distance_to_its_periodic_images_ang": 10.95}, "parts_of_the_energy_eV": {"straining_the_slab": 0.1, "joining_the_two_in_those_shapes": -4.53}, "rVV10's_term_within_the_whole_eV": -0.2, "bader_charges_e": {"net_on_the_adsorbate's_atoms": -0.63, "at_its_closest_bonds_before_and_after": {"surface W": [-0.06, 0.16]}}, "work_function_clean_and_covered_eV": [4.99, 4.85], "d_band_centre_of_the_clean_site_from_the_fermi_level_eV": {"W": 0.0}, "moments_muB": {"free_adsorbate": 1.0, "clean_slab": 0.0, "slab_with_the_adsorbate": 0.0, "of_which_on_the_adsorbate_by_hirshfeld": 0.0}, "vibrations": {"about": "Harmonic and unscaled. The slab is fixed but for atoms bonded to the adsorbate (unless 6.5 or more times as heavy as their partner), so some modes are partly the slab's. The zero-point change is with all of it fixed. The adsorbed list has only modes with over 12% of their kinetic energy on the adsorbate. Modes against the surface are rough, and those under 100 cm⁻¹ aren't listed.", "adsorbed_per_cm": [271], "change_of_zero_point_energy_on_adsorption_eV": 0.03}, "other_relaxed_structures": [{"binding": "It is bonded to 4 W of the surface.", "closest_bonds": ["adsorbate Cl to surface W, 2.52 Å", "adsorbate Cl to surface W, 2.52 Å"], "energy_from_the_same_zero_eV": -4.23}], "structure": {"about": "In Å, from the slab's nearest atom, with z along the outward normal.", "cell_ang": [[10.951, 0.0, 0.0], [-3.65, 10.325, 0.0], [0.0, 0.0, 24.0]], "adsorbate": ["Cl -1.31 0.93 1.89"], "nearest_atoms_of_the_slab": ["W 0.00 0.00 0.00", "W -0.98 2.65 0.01", "W -2.83 0.04 0.00", "W -3.76 2.66 -0.03", "W -1.88 -2.55 -0.04", "W 1.78 2.62 -0.04", "W -1.88 1.33 -2.17", "W 0.85 -2.54 -0.03", "W 2.68 0.05 -0.03", "W -0.97 -1.25 -2.18"]}}, "as_the_other_functionals_relaxed_it": {"rev-vdW-DF2": {"lattice_longer_by_percent": 0.3, "bond_from_its_Cl_to_W_ang": 2.48}, "vdW-DF2": {"lattice_longer_by_percent": 2.7, "bond_from_its_Cl_to_W_ang": 2.56}, "RPBE": {"lattice_longer_by_percent": 1.1, "bond_from_its_Cl_to_W_ang": 2.51}}, "orbital_levels_from_the_vacuum_eV": {"about": "An empty level within 1.2 eV of the vacuum is left out.", "r²SCAN+rVV10": {"free_adsorbate": {"highest_filled": -8.41, "lowest_empty": -7.13}}}, "runs_below": "They are those on the slab with its adsorbate, and any that ran out of memory. The references' had like inputs, and are left out with their warnings. The first steps were stopped after six on purpose, which the DFT code can call a failure.", "run_times": ["relaxations with a learned potential, and not DFT, 2 runs (65 atoms): 1 to 3 s each on one shared H100.", "anneals by molecular dynamics, and relaxations with a learned potential, and not DFT (65 atoms): 7 s on one shared H100.", "search for poses with the learned potential PET-MAD-S 1.6.0 and D3 (65 atoms): 182 s on 16 vCPUs (AMD EPYC).", "r²SCAN+rVV10 first steps from several poses in the DFT code (65 atoms): 772 s on 8 vCPUs (AMD EPYC).", "r²SCAN+rVV10 relaxation (65 atoms): 171 s on 8 vCPUs (AMD EPYC).", "r²SCAN+rVV10 forces at displaced structures, for vibrations, in the DFT code (65 atoms): 1,817 s on 8 vCPUs (AMD EPYC).", "r²SCAN+rVV10 single point (65 atoms): 538 s on 16 vCPUs (AMD EPYC).", "r²SCAN+rVV10 single point (65 atoms): 204 s on 8 vCPUs (AMD EPYC).", "rev-vdW-DF2 relaxation (65 atoms): 111 s on 8 vCPUs (AMD EPYC).", "rev-vdW-DF2 single point (65 atoms): 69 s on 8 vCPUs (AMD EPYC).", "vdW-DF2 relaxation (65 atoms): 164 s on 8 vCPUs (AMD EPYC).", "vdW-DF2 single point (65 atoms): 75 s on 8 vCPUs (AMD EPYC).", "RPBE relaxation (65 atoms): 128 s on 8 vCPUs (AMD EPYC).", "RPBE single point (65 atoms): 66 s on 8 vCPUs (AMD EPYC)."]}